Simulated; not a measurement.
{"formula": "BN", "space_group": "F-43m", "property": "Pockels effect", "method": {"name": "r²SCAN perturbation theory for χ⁽²⁾, the Raman tensors, the Born charges and the vibrations at Γ, in a clamped cell at 0 K and at low optical frequency", "program": "The DFT code for the response and the vibrations, and 0.2.0 for the crystal's structure, with our own scripts for combining those by Veithen, Gonze and Ghosez's formula", "known_error": "In our tests on ten bulk crystals with gaps over 1.5 eV in r²SCAN, a main entry was typically 16% from the measured one and 0.6 to 1.3 times it, but three or four times off against films of AlN and GaN, and other entries were rougher."}, "notes": ["r is in Voigt's notation, with x, y and z along a, b and c. Symmetry gives the entries that aren't listed, and all change sign in the inverted crystal.", "Each largest value is over all polarisations of the light and directions of the field. The field's sense, which isn't given, is the one that makes r positive, and its parts' signs follow that.", "A field E changes the refractive index n by −n³rE/2.", "A direction in square brackets is a lattice vector's.", "The remaining notes are on the crystal's structure and ground state.", "The measured crystal that matches it was made under high pressure, and may be only metastable at normal pressure.", "A real form can lie above another if it is made at high pressure or temperature. DFT can also misrank two forms, as r²SCAN puts rutile above anatase, and hcp Co above bcc.", "The gap in r²SCAN is typically 20 to 30% too narrow, by our tests."], "structure": {"cell": {"a": 3.61}, "sites": [["B", "4a", 0, 0, 0], ["N", "4c", 0.25, 0.25, 0.25]], "relaxed_in": "r²SCAN", "starting_structure": "a measured one from the Crystallography Open Database"}, "values": {"largest_r_pm_per_V": 0.12, "largest_n3r_pm_per_V": 1.15, "largest_n3r_over_the_permittivity_along_the_field_pm_per_V": 0.17, "of_the_largest_r": {"light_polarised": "along [111]", "field": "along [111]", "electrons_part_pm_per_V": -0.58, "ions_part_pm_per_V": 0.7, "clamped_permittivity_along_the_field": 6.93, "vibrations_that_give_most": [{"frequency_cm-1": 1045, "part_pm_per_V": 0.7, "kinetic_energy": "56% on B and 44% on N"}]}, "r_pm_per_V": {"r41": 0.11}, "electrons_parts_pm_per_V": {"r41": -0.5}, "ions_parts_pm_per_V": {"r41": 0.61}, "refractive_index": 2.113}, "measured": ["Measured: refractive index 2.117 (cubic (zincblende), at 589 nm, 300 K).", "Measured: refractive index 2.117 (zincblende, nominally at 540-590 nm).", "Measured: refractive index 2.1 (300 K, infrared)."], "ground_state": {"method": "r²SCAN", "program": "dft", "energy_above_hull_meV_per_atom": 59, "magnetic_order": "none"}, "notes_on_the_results": {"notes": ["The electrons' response keeps r²SCAN's own gap, which is about 5.0 eV on its k-mesh, though a mesh can miss the band edges. The cell is clamped, as above its acoustic resonances, so the part that a piezoelectric strain adds is left out.", "The product n³r is largest for about the same light and field as r.", "The ratio of n³r to the clamped permittivity along the field is largest for about the same light and field as r.", "The largest r is a small remainder of larger parts that nearly cancel, so in proportion it's less sure than usual, and may depend much on the structure.", "The structure was relaxed with older ones.", "The remaining notes are on the crystal's structure and ground state.", "The crystal lies 59 meV per atom above another structure of this formula, a measured one (COD 9008997) in space group P6_3/mmc, whose strongest bonds, judged by their lengths, form layers."]}, "run_times": {"this_property": ["r²SCAN DFPT Γ-point phonons, permittivity and Born charges with their ground state (2 atoms, 9×9×9 k-mesh, further k-points of its own for the field's response): 12 s on 16 vCPUs (Intel Xeon).", "r²SCAN DFPT Raman tensors and χ⁽²⁾ with their ground state (2 atoms, 6×6×6 k-mesh, further k-points of its own for the field's response): 8 s on 16 vCPUs (Intel Xeon).", "Together these used 5.2 vCPU-minutes."]}}